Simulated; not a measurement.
{"material": "amorphous AlPO₄ on 4H-SiC", "family": "amorphous insulators on GaN and silicon carbide", "design": {"channel": "4H-SiC", "host": "P", "guest": "Al", "share": 0.5, "nitrogen": 0}, "what": "one periodic stack of amorphous AlPO₄ and 4H-SiC(0001), with two interfaces", "formula": "Al18C120H24O84P18Si120", "method": "Quenched from the melt with the learned potential PET-MAD, and partly relaxed in r²SCAN with the channel's inner planes held. The barriers use this stack's line-up, HSE06 edges for the channel, and dielectric-dependent PBE0 edges for the vibrating glass. The channel is two mirrored halves, whose backs are capped with hydrogen and face each other across a gap.", "check_against_measurements": {"summary": "Barriers for holes were compared with 18 photoemission values from three groups, mostly of simple oxides on GaN. A change of insulator within one group's values was 0.63 eV off, against 1.03 eV for predicting no change, but among the metal oxides alone it was hardly better than predicting no change. Barriers for electrons failed the same check (1.6 eV off, no better than no change), and oxynitrides, the interface's own dipole and the other properties are unchecked.", "properties": {"barrier for holes": {"bar": "missed, with an error in a change of 0.63 eV, where 0.5 was allowed and predicting no change gives 1.03", "least_change_taken_as_resolved": "0.65 eV"}}, "failed": {"barrier for electrons": "an error in a change of 1.63 eV, against a bar of 0.50 and 1.60 for predicting no change"}}, "known_limit": "Against 12 measured cases on GaN and SiC, ten of this method's conduction edges were within about 0.8 eV, as often high as low. MgO's was about 3 eV too low, and that of an oxide of Al and Ti 1.5 eV too high. So a change in the barrier for electrons between insulators was no better than predicting none.", "caveats": ["By our own rule, a cell is partly crystallised if its cations' strongest Bragg peak is over half a perfect crystal's. Glassy ones have 0.15 to 0.4 of it, and some lie between.", "The hybrid's gaps of these glasses can miss those of real films by about 2 eV either way. Silica's is 9.9 eV against a measured 8.9 (Afanas'ev and Stesmans, 2000), and MgO's barriers on GaN are 2.3 eV for holes and 0.1 for electrons, against a measured 1.2 and 2.8 (Supardan and colleagues, 2019)."], "against_photoemission": "This very pair wasn't compared. In the check's Al₂O₃ on 4H-SiC, the insulator's conduction edge over the channel's valence edge is 0.82 eV below one group's measured value, and the barrier for holes is 0.71 eV above one group's measured value. In the check's Al₂Hf₂O₇ on 4H-SiC, the insulator's conduction edge over the channel's valence edge is 0.24 eV below one group's measured value, and the barrier for holes is 1.01 eV above one group's measured value. This design may miss by another amount.", "quench_ps": 13.8, "partly_crystallised": false, "strongest_bragg_peak_of_the_cations": 0.193, "barriers_ev": {"electrons": 3.316, "holes": 2.614}, "r2scan_gap_at_one_k_point_ev": 0.005, "largest_force_left_ev_angstrom": 0.106, "structure_from_learned_potential": {"lattice_angstrom": [[9.228, 5.328, 0.0], [-9.228, 5.328, 0.0], [0.0, 0.0, 47.834]], "sites_fractional": [["Si", 0.9896, 0.4985, 0.5758], ["Si", 0.1674, 0.8371, 0.5722], ["Si", 0.9931, 0.9933, 0.5748], ["Si", 0.1638, 0.3349, 0.5717], ["Si", 0.3296, 0.6643, 0.5718], ["Si", 0.331, 0.1629, 0.5729], ["Si", 0.4945, 0.5007, 0.5728], ["Si", 0.6669, 0.8415, 0.5747], ["Si", 0.4941, 0.0011, 0.5717], ["Si", 0.6663, 0.3336, 0.574], ["Si", 0.8341, 0.6664, 0.573], ["Si", 0.8306, 0.1665, 0.5732], ["C", 0.1623, 0.6653, 0.561], ["C", 0.3307, 0.0008, 0.5576], ["C", 0.1628, 0.1649, 0.5613], ["C", 0.3306, 0.4997, 0.558], ["C", 0.496, 0.833, 0.5601], ["C", 0.4969, 0.3338, 0.5608], ["C", 0.6636, 0.6687, 0.5613], ["C", 0.8333, 0.0009, 0.5594], ["C", 0.6633, 0.1656, 0.5594], ["C", 0.8294, 0.4993, 0.559], ["C", 0.0, 0.8337, 0.5591], ["C", 0.9976, 0.3353, 0.5602], ["Si", 0.1651, 0.666, 0.5209], ["Si", 0.3329, 0.0003, 0.5195], ["Si", 0.1654, 0.1656, 0.521], ["Si", 0.333, 0.5, 0.5196], ["Si", 0.4997, 0.8334, 0.5205], ["Si", 0.4997, 0.3335, 0.5209], ["Si", 0.6662, 0.6672, 0.5212], ["Si", 0.8335, 0.9999, 0.5207], ["Si", 0.6662, 0.1666, 0.5205], ["Si", 0.8329, 0.4997, 0.5206], ["Si", 0.0001, 0.8336, 0.5204], ["Si", 0.9992, 0.3339, 0.5208], ["C", 0.1667, 0.5, 0.5072], ["C", 0.3333, 0.8333, 0.5072], ["C", 0.1667, 1.0, 0.5072], ["C", 0.3333, 0.3333, 0.5072], ["C", 0.5, 0.6667, 0.5072], ["C", 0.5, 0.1667, 0.5072], ["C", 0.6667, 0.5, 0.5072], ["C", 0.8333, 0.8333, 0.5072], ["C", 0.6667, 1.0, 0.5072], ["C", 0.8333, 0.3333, 0.5072], ["C", 0.0, 0.6667, 0.5072], ["C", 0.0, 0.1667, 0.5072], ["Si", 0.1667, 0.5, 0.4676], ["Si", 0.3333, 0.8333, 0.4676], ["Si", 0.1667, 1.0, 0.4676], ["Si", 0.3333, 0.3333, 0.4676], ["Si", 0.5, 0.6667, 0.4676], ["Si", 0.5, 0.1667, 0.4676], ["Si", 0.6667, 0.5, 0.4676], ["Si", 0.8333, 0.8333, 0.4676], ["Si", 0.6667, 1.0, 0.4676], ["Si", 0.8333, 0.3333, 0.4676], ["Si", 0.0, 0.6667, 0.4676], ["Si", 0.0, 0.1667, 0.4676], ["C", 0.1667, 0.6667, 0.4544], ["C", 0.3333, 0.0, 0.4544], ["C", 0.1667, 0.1667, 0.4544], ["C", 0.3333, 0.5, 0.4544], ["C", 0.5, 0.8333, 0.4544], ["C", 0.5, 0.3333, 0.4544], ["C", 0.6667, 0.6667, 0.4544], ["C", 0.8333, 0.0, 0.4544], ["C", 0.6667, 0.1667, 0.4544], ["C", 0.8333, 0.5, 0.4544], ["C", 0.0, 0.8333, 0.4544], ["C", 0.0, 0.3333, 0.4544], ["Si", 0.1667, 0.6667, 0.415], ["Si", 0.3333, 0.0, 0.415], ["Si", 0.1667, 0.1667, 0.415], ["Si", 0.3333, 0.5, 0.415], ["Si", 0.5, 0.8333, 0.415], ["Si", 0.5, 0.3333, 0.415], ["Si", 0.6667, 0.6667, 0.415], ["Si", 0.8333, 0.0, 0.415], ["Si", 0.6667, 0.1667, 0.415], ["Si", 0.8333, 0.5, 0.415], ["Si", 0.0, 0.8333, 0.415], ["Si", 0.0, 0.3333, 0.415], ["C", 1.0, 0.5, 0.4019], ["C", 0.1667, 0.8333, 0.4019], ["C", 0.0, 0.0, 0.4019], ["C", 0.1667, 0.3333, 0.4019], ["C", 0.3333, 0.6667, 0.4019], ["C", 0.3333, 0.1667, 0.4019], ["C", 0.5, 0.5, 0.4019], ["C", 0.6667, 0.8333, 0.4019], ["C", 0.5, 1.0, 0.4019], ["C", 0.6667, 0.3333, 0.4019], ["C", 0.8333, 0.6667, 0.4019], ["C", 0.8333, 0.1667, 0.4019], ["Si", 1.0, 0.5, 0.3624], ["Si", 0.1667, 0.8333, 0.3624], ["Si", 0.0, 0.0, 0.3624], ["Si", 0.1667, 0.3333, 0.3624], ["Si", 0.3333, 0.6667, 0.3624], ["Si", 0.3333, 0.1667, 0.3624], ["Si", 0.5, 0.5, 0.3624], ["Si", 0.6667, 0.8333, 0.3624], ["Si", 0.5, 1.0, 0.3624], ["Si", 0.6667, 0.3333, 0.3624], ["Si", 0.8333, 0.6667, 0.3624], ["Si", 0.8333, 0.1667, 0.3624], ["C", 0.1667, 0.6667, 0.3492], ["C", 0.3333, 0.0, 0.3492], ["C", 0.1667, 0.1667, 0.3492], ["C", 0.3333, 0.5, 0.3492], ["C", 0.5, 0.8333, 0.3492], ["C", 0.5, 0.3333, 0.3492], ["C", 0.6667, 0.6667, 0.3492], ["C", 0.8333, 0.0, 0.3492], ["C", 0.6667, 0.1667, 0.3492], ["C", 0.8333, 0.5, 0.3492], ["C", 0.0, 0.8333, 0.3492], ["C", 0.0, 0.3333, 0.3492], ["H", 0.1667, 0.6667, 0.3268], ["H", 0.3333, 0.0, 0.3268], ["H", 0.1667, 0.1667, 0.3268], ["H", 0.3333, 0.5, 0.3268], ["H", 0.5, 0.8333, 0.3268], ["H", 0.5, 0.3333, 0.3268], ["H", 0.6667, 0.6667, 0.3268], ["H", 0.8333, 0.0, 0.3268], ["H", 0.6667, 0.1667, 0.3268], ["H", 0.8333, 0.5, 0.3268], ["H", 0.0, 0.8333, 0.3268], ["H", 0.0, 0.3333, 0.3268], ["Si", 0.0021, 0.503, 0.9983], ["Si", 0.1756, 0.8392, 0.9993], ["Si", 0.0016, 0.0033, 0.0006], ["Si", 0.169, 0.3453, 0.9988], ["Si", 0.3415, 0.6718, 0.9995], ["Si", 0.3365, 0.1742, 0.9999], ["Si", 0.5057, 0.5063, 0.9995], ["Si", 0.6723, 0.8385, 0.0008], ["Si", 0.5052, 0.0114, 0.9999], ["Si", 0.6686, 0.3386, 0.9998], ["Si", 0.8378, 0.6736, 0.0021], ["Si", 0.8331, 0.1735, 0.9984], ["C", 0.1711, 0.6699, 0.012], ["C", 0.3365, 0.0074, 0.0134], ["C", 0.1675, 0.1727, 0.0112], ["C", 0.3388, 0.505, 0.0131], ["C", 0.5065, 0.8414, 0.0123], ["C", 0.5014, 0.338, 0.0132], ["C", 0.6707, 0.6726, 0.0139], ["C", 0.8365, 0.0061, 0.0126], ["C", 0.6703, 0.1737, 0.0134], ["C", 0.8372, 0.5063, 0.0126], ["C", 0.0064, 0.839, 0.0131], ["C", 0.0001, 0.337, 0.0128], ["Si", 0.1673, 0.6667, 0.0519], ["Si", 0.334, 0.0015, 0.0526], ["Si", 0.1667, 0.1678, 0.0521], ["Si", 0.334, 0.5007, 0.0524], ["Si", 0.5012, 0.8347, 0.0523], ["Si", 0.4999, 0.3336, 0.0525], ["Si", 0.6668, 0.6674, 0.0531], ["Si", 0.8338, 0.0014, 0.0526], ["Si", 0.6674, 0.168, 0.0525], ["Si", 0.8342, 0.5008, 0.0524], ["Si", 0.0015, 0.8343, 0.0528], ["Si", 0.9998, 0.3341, 0.0521], ["C", 0.1667, 0.5, 0.0657], ["C", 0.3333, 0.8333, 0.0657], ["C", 0.1667, 1.0, 0.0657], ["C", 0.3333, 0.3333, 0.0657], ["C", 0.5, 0.6667, 0.0657], ["C", 0.5, 0.1667, 0.0657], ["C", 0.6667, 0.5, 0.0657], ["C", 0.8333, 0.8333, 0.0657], ["C", 0.6667, 1.0, 0.0657], ["C", 0.8333, 0.3333, 0.0657], ["C", 0.0, 0.6667, 0.0657], ["C", 0.0, 0.1667, 0.0657], ["Si", 0.1667, 0.5, 0.1053], ["Si", 0.3333, 0.8333, 0.1053], ["Si", 0.1667, 1.0, 0.1053], ["Si", 0.3333, 0.3333, 0.1053], ["Si", 0.5, 0.6667, 0.1053], ["Si", 0.5, 0.1667, 0.1053], ["Si", 0.6667, 0.5, 0.1053], ["Si", 0.8333, 0.8333, 0.1053], ["Si", 0.6667, 1.0, 0.1053], ["Si", 0.8333, 0.3333, 0.1053], ["Si", 0.0, 0.6667, 0.1053], ["Si", 0.0, 0.1667, 0.1053], ["C", 0.1667, 0.6667, 0.1185], ["C", 0.3333, 0.0, 0.1185], ["C", 0.1667, 0.1667, 0.1185], ["C", 0.3333, 0.5, 0.1185], ["C", 0.5, 0.8333, 0.1185], ["C", 0.5, 0.3333, 0.1185], ["C", 0.6667, 0.6667, 0.1185], ["C", 0.8333, 0.0, 0.1185], ["C", 0.6667, 0.1667, 0.1185], ["C", 0.8333, 0.5, 0.1185], ["C", 0.0, 0.8333, 0.1185], ["C", 0.0, 0.3333, 0.1185], ["Si", 0.1667, 0.6667, 0.1579], ["Si", 0.3333, 0.0, 0.1579], ["Si", 0.1667, 0.1667, 0.1579], ["Si", 0.3333, 0.5, 0.1579], ["Si", 0.5, 0.8333, 0.1579], ["Si", 0.5, 0.3333, 0.1579], ["Si", 0.6667, 0.6667, 0.1579], ["Si", 0.8333, 0.0, 0.1579], ["Si", 0.6667, 0.1667, 0.1579], ["Si", 0.8333, 0.5, 0.1579], ["Si", 0.0, 0.8333, 0.1579], ["Si", 0.0, 0.3333, 0.1579], ["C", 1.0, 0.5, 0.171], ["C", 0.1667, 0.8333, 0.171], ["C", 0.0, 0.0, 0.171], ["C", 0.1667, 0.3333, 0.171], ["C", 0.3333, 0.6667, 0.171], ["C", 0.3333, 0.1667, 0.171], ["C", 0.5, 0.5, 0.171], ["C", 0.6667, 0.8333, 0.171], ["C", 0.5, 1.0, 0.171], ["C", 0.6667, 0.3333, 0.171], ["C", 0.8333, 0.6667, 0.171], ["C", 0.8333, 0.1667, 0.171], ["Si", 1.0, 0.5, 0.2105], ["Si", 0.1667, 0.8333, 0.2105], ["Si", 0.0, 0.0, 0.2105], ["Si", 0.1667, 0.3333, 0.2105], ["Si", 0.3333, 0.6667, 0.2105], ["Si", 0.3333, 0.1667, 0.2105], ["Si", 0.5, 0.5, 0.2105], ["Si", 0.6667, 0.8333, 0.2105], ["Si", 0.5, 1.0, 0.2105], ["Si", 0.6667, 0.3333, 0.2105], ["Si", 0.8333, 0.6667, 0.2105], ["Si", 0.8333, 0.1667, 0.2105], ["C", 0.1667, 0.6667, 0.2237], ["C", 0.3333, 0.0, 0.2237], ["C", 0.1667, 0.1667, 0.2237], ["C", 0.3333, 0.5, 0.2237], ["C", 0.5, 0.8333, 0.2237], ["C", 0.5, 0.3333, 0.2237], ["C", 0.6667, 0.6667, 0.2237], ["C", 0.8333, 0.0, 0.2237], ["C", 0.6667, 0.1667, 0.2237], ["C", 0.8333, 0.5, 0.2237], ["C", 0.0, 0.8333, 0.2237], ["C", 0.0, 0.3333, 0.2237], ["H", 0.1667, 0.6667, 0.2461], ["H", 0.3333, 0.0, 0.2461], ["H", 0.1667, 0.1667, 0.2461], ["H", 0.3333, 0.5, 0.2461], ["H", 0.5, 0.8333, 0.2461], ["H", 0.5, 0.3333, 0.2461], ["H", 0.6667, 0.6667, 0.2461], ["H", 0.8333, 0.0, 0.2461], ["H", 0.6667, 0.1667, 0.2461], ["H", 0.8333, 0.5, 0.2461], ["H", 0.0, 0.8333, 0.2461], ["H", 0.0, 0.3333, 0.2461], ["O", 0.8494, 0.6754, 0.6059], ["O", 0.5437, 0.5511, 0.6799], ["O", 0.9751, 0.9729, 0.9647], ["O", 0.6066, 0.4054, 0.8146], ["O", 0.8193, 0.1688, 0.9649], ["O", 0.2498, 0.4593, 0.7517], ["Al", 0.7479, 0.0263, 0.6303], ["O", 0.3944, 0.8701, 0.9218], ["O", 0.9394, 0.7937, 0.872], ["O", 0.7001, 0.436, 0.8729], ["Al", 0.0774, 0.7888, 0.8496], ["O", 0.9476, 0.1373, 0.7669], ["P", 0.2045, 0.4799, 0.7226], ["O", 0.9903, 0.4721, 0.7914], ["O", 0.2121, 0.9705, 0.8388], ["Al", 0.8913, 0.3761, 0.6946], ["Al", 0.9032, 0.8151, 0.6308], ["O", 0.6714, 0.8714, 0.6074], ["Al", 0.0828, 0.4265, 0.9427], ["P", 0.3877, 0.9903, 0.7217], ["P", 0.9771, 0.8668, 0.9007], ["O", 0.6089, 0.0079, 0.6528], ["O", 0.9882, 0.9269, 0.7506], ["O", 0.2782, 0.3978, 0.7057], ["O", 0.6737, 0.0216, 0.9139], ["O", 0.9673, 0.493, 0.6087], ["O", 0.3051, 0.4907, 0.6498], ["O", 0.4883, 0.341, 0.7254], ["O", 0.095, 0.4321, 0.8366], ["P", 0.9687, 0.7104, 0.6858], ["O", 0.3226, 0.0712, 0.9195], ["O", 0.9979, 0.4942, 0.9644], ["O", 0.331, 0.1369, 0.6067], ["O", 0.1944, 0.8524, 0.9656], ["O", 0.1713, 0.3688, 0.9656], ["O", 0.0471, 0.4266, 0.7179], ["P", 0.8387, 0.8343, 0.9542], ["Al", 0.6499, 0.323, 0.8431], ["Al", 0.3697, 0.6898, 0.9313], ["O", 0.8703, 0.1917, 0.6985], ["O", 0.3323, 0.173, 0.9645], ["O", 0.8353, 0.3332, 0.6598], ["Al", 0.7938, 0.192, 0.9295], ["O", 0.5344, 0.131, 0.7317], ["P", 0.5996, 0.2992, 0.7338], ["O", 0.4452, 0.4113, 0.7747], ["O", 0.0543, 0.813, 0.7085], ["O", 0.7026, 0.8365, 0.9647], ["P", 0.512, 0.3329, 0.7893], ["P", 0.1254, 0.3167, 0.8505], ["O", 0.6209, 0.3225, 0.767], ["Al", 0.1145, 0.6845, 0.9025], ["O", 0.391, 0.181, 0.7975], ["P", 0.5582, 0.9108, 0.6785], ["O", 0.836, 0.8267, 0.9218], ["O", 0.9773, 0.0247, 0.6997], ["Al", 0.6189, 0.4498, 0.9454], ["Al", 0.3468, 0.9698, 0.9464], ["O", 0.495, 0.1604, 0.8515], ["O", 0.7351, 0.7451, 0.649], ["Al", 0.1018, 0.9891, 0.7207], ["P", 0.3325, 0.999, 0.6225], ["O", 0.09, 0.0458, 0.795], ["Al", 0.8083, 0.4203, 0.6328], ["P", 0.8664, 0.0588, 0.688], ["P", 0.6909, 0.6093, 0.6669], ["O", 0.2126, 0.8046, 0.8743], ["P", 0.0389, 0.0704, 0.7664], ["O", 0.2089, 0.2691, 0.8311], ["O", 0.501, 0.025, 0.9664], ["O", 0.9499, 0.5342, 0.8929], ["O", 0.5152, 0.7517, 0.9067], ["O", 0.4666, 0.9977, 0.6055], ["O", 0.8388, 0.6998, 0.9665], ["O", 0.4749, 0.7551, 0.6696], ["O", 0.4763, 0.3365, 0.9233], ["O", 0.1941, 0.8622, 0.6061], ["O", 0.7545, 0.5416, 0.9203], ["Al", 0.2316, 0.1234, 0.8178], ["O", 0.188, 0.3613, 0.6062], ["O", 0.67, 0.3326, 0.6069], ["O", 0.6964, 0.9321, 0.6954], ["O", 0.8753, 0.0463, 0.6559], ["O", 0.6672, 0.3487, 0.9664], ["O", 0.0593, 0.8082, 0.9172], ["O", 0.7409, 0.3664, 0.7184], ["O", 0.8282, 0.1668, 0.6063], ["O", 0.1895, 0.5874, 0.9205], ["O", 0.2137, 0.3779, 0.8779], ["O", 0.4595, 0.4984, 0.6074], ["O", 0.3656, 0.6775, 0.9662], ["O", 0.0156, 0.6221, 0.8341], ["Al", 0.0805, 0.2166, 0.8979], ["P", 0.9732, 0.4685, 0.8216], ["O", 0.0047, 0.7884, 0.657], ["O", 0.0368, 0.0257, 0.8975], ["O", 0.3328, 0.8764, 0.7426], ["O", 0.9785, 0.5754, 0.6851], ["O", 0.7102, 0.4989, 0.6506], ["P", 0.3208, 0.4977, 0.6193], ["Al", 0.3667, 0.9874, 0.8607], ["Al", 0.3894, 0.5712, 0.6833], ["O", 0.1863, 0.1641, 0.746], ["O", 0.9808, 0.2754, 0.9196], ["O", 0.9805, 0.9703, 0.6082], ["O", 0.4598, 0.9553, 0.6945], ["O", 0.2907, 0.0445, 0.7096], ["O", 0.212, 0.2352, 0.9244], ["Al", 0.3336, 0.35, 0.7425], ["O", 0.7426, 0.3043, 0.9121], ["O", 0.3261, 0.6359, 0.6064], ["O", 0.8023, 0.6636, 0.6922], ["O", 0.9882, 0.1877, 0.863], ["P", 0.333, 0.2101, 0.9319], ["P", 0.7862, 0.4529, 0.8991], ["P", 0.532, 0.9033, 0.9021], ["O", 0.53, 0.5176, 0.966], ["O", 0.8267, 0.3552, 0.8343], ["O", 0.4977, 0.9338, 0.8733], ["O", 0.2991, 0.6267, 0.708]]}, "structure_after_r2scan": {"lattice_angstrom": [[9.228, 5.328, 0.0], [-9.228, 5.328, 0.0], [0.0, 0.0, 47.834]], "sites_fractional": [["Si", 0.9915, 0.4975, 0.5757], ["Si", 0.168, 0.8359, 0.5723], ["Si", 0.9941, 0.992, 0.5749], ["Si", 0.1646, 0.333, 0.572], ["Si", 0.3301, 0.6625, 0.5722], ["Si", 0.3315, 0.1617, 0.5729], ["Si", 0.4958, 0.4989, 0.5727], ["Si", 0.6667, 0.838, 0.5745], ["Si", 0.4942, 0.9991, 0.5719], ["Si", 0.6665, 0.3314, 0.574], ["Si", 0.8344, 0.6646, 0.5728], ["Si", 0.8306, 0.1651, 0.5735], ["C", 0.1627, 0.6638, 0.5613], ["C", 0.3308, 0.9992, 0.5577], ["C", 0.1627, 0.1631, 0.5615], ["C", 0.3308, 0.498, 0.5583], ["C", 0.4961, 0.8309, 0.5604], ["C", 0.4973, 0.332, 0.5609], ["C", 0.664, 0.6665, 0.5612], ["C", 0.8329, 0.999, 0.5597], ["C", 0.6633, 0.1634, 0.5596], ["C", 0.8294, 0.4969, 0.5592], ["C", 0.9996, 0.8316, 0.5592], ["C", 0.9975, 0.3329, 0.5606], ["Si", 0.1655, 0.666, 0.521], ["Si", 0.3332, 0.0002, 0.5195], ["Si", 0.1656, 0.1655, 0.521], ["Si", 0.3333, 0.5, 0.5197], ["Si", 0.4998, 0.8331, 0.5207], ["Si", 0.5001, 0.3334, 0.5209], ["Si", 0.6665, 0.667, 0.5211], ["Si", 0.8338, 0.0001, 0.5208], ["Si", 0.6664, 0.1664, 0.5205], ["Si", 0.8332, 0.4996, 0.5205], ["Si", 0.0004, 0.8336, 0.5204], ["Si", 0.9995, 0.3337, 0.5209], ["C", 0.1667, 0.5, 0.5072], ["C", 0.3333, 0.8333, 0.5072], ["C", 0.1667, 1.0, 0.5072], ["C", 0.3333, 0.3333, 0.5072], ["C", 0.5, 0.6667, 0.5072], ["C", 0.5, 0.1667, 0.5072], ["C", 0.6667, 0.5, 0.5072], ["C", 0.8333, 0.8333, 0.5072], ["C", 0.6667, 1.0, 0.5072], ["C", 0.8333, 0.3333, 0.5072], ["C", 0.0, 0.6667, 0.5072], ["C", 0.0, 0.1667, 0.5072], ["Si", 0.1667, 0.5, 0.4676], ["Si", 0.3333, 0.8333, 0.4676], ["Si", 0.1667, 1.0, 0.4676], ["Si", 0.3333, 0.3333, 0.4676], ["Si", 0.5, 0.6667, 0.4676], ["Si", 0.5, 0.1667, 0.4676], ["Si", 0.6667, 0.5, 0.4676], ["Si", 0.8333, 0.8333, 0.4676], ["Si", 0.6667, 1.0, 0.4676], ["Si", 0.8333, 0.3333, 0.4676], ["Si", 0.0, 0.6667, 0.4676], ["Si", 0.0, 0.1667, 0.4676], ["C", 0.1667, 0.6667, 0.4544], ["C", 0.3333, 0.0, 0.4544], ["C", 0.1667, 0.1667, 0.4544], ["C", 0.3333, 0.5, 0.4544], ["C", 0.5, 0.8333, 0.4544], ["C", 0.5, 0.3333, 0.4544], ["C", 0.6667, 0.6667, 0.4544], ["C", 0.8333, 0.0, 0.4544], ["C", 0.6667, 0.1667, 0.4544], ["C", 0.8333, 0.5, 0.4544], ["C", 0.0, 0.8333, 0.4544], ["C", 0.0, 0.3333, 0.4544], ["Si", 0.1667, 0.6667, 0.415], ["Si", 0.3333, 0.0, 0.415], ["Si", 0.1667, 0.1667, 0.415], ["Si", 0.3333, 0.5, 0.415], ["Si", 0.5, 0.8333, 0.415], ["Si", 0.5, 0.3333, 0.415], ["Si", 0.6667, 0.6667, 0.415], ["Si", 0.8333, 0.0, 0.415], ["Si", 0.6667, 0.1667, 0.415], ["Si", 0.8333, 0.5, 0.415], ["Si", 0.0, 0.8333, 0.415], ["Si", 0.0, 0.3333, 0.415], ["C", 1.0, 0.5, 0.4019], ["C", 0.1667, 0.8333, 0.4019], ["C", 0.0, 0.0, 0.4019], ["C", 0.1667, 0.3333, 0.4019], ["C", 0.3333, 0.6667, 0.4019], ["C", 0.3333, 0.1667, 0.4019], ["C", 0.5, 0.5, 0.4019], ["C", 0.6667, 0.8333, 0.4019], ["C", 0.5, 1.0, 0.4019], ["C", 0.6667, 0.3333, 0.4019], ["C", 0.8333, 0.6667, 0.4019], ["C", 0.8333, 0.1667, 0.4019], ["Si", 1.0, 0.5, 0.3624], ["Si", 0.1667, 0.8333, 0.3624], ["Si", 0.0, 0.0, 0.3624], ["Si", 0.1667, 0.3333, 0.3624], ["Si", 0.3333, 0.6667, 0.3624], ["Si", 0.3333, 0.1667, 0.3624], ["Si", 0.5, 0.5, 0.3624], ["Si", 0.6667, 0.8333, 0.3624], ["Si", 0.5, 1.0, 0.3624], ["Si", 0.6667, 0.3333, 0.3624], ["Si", 0.8333, 0.6667, 0.3624], ["Si", 0.8333, 0.1667, 0.3624], ["C", 0.1667, 0.6667, 0.3492], ["C", 0.3333, 0.0, 0.3492], ["C", 0.1667, 0.1667, 0.3492], ["C", 0.3333, 0.5, 0.3492], ["C", 0.5, 0.8333, 0.3492], ["C", 0.5, 0.3333, 0.3492], ["C", 0.6667, 0.6667, 0.3492], ["C", 0.8333, 0.0, 0.3492], ["C", 0.6667, 0.1667, 0.3492], ["C", 0.8333, 0.5, 0.3492], ["C", 0.0, 0.8333, 0.3492], ["C", 0.0, 0.3333, 0.3492], ["H", 0.1667, 0.6667, 0.3268], ["H", 0.3333, 0.0, 0.3268], ["H", 0.1667, 0.1667, 0.3268], ["H", 0.3333, 0.5, 0.3268], ["H", 0.5, 0.8333, 0.3268], ["H", 0.5, 0.3333, 0.3268], ["H", 0.6667, 0.6667, 0.3268], ["H", 0.8333, 0.0, 0.3268], ["H", 0.6667, 0.1667, 0.3268], ["H", 0.8333, 0.5, 0.3268], ["H", 0.0, 0.8333, 0.3268], ["H", 0.0, 0.3333, 0.3268], ["Si", 0.0008, 0.4973, 0.9984], ["Si", 0.1737, 0.8344, 0.9998], ["Si", 0.0004, 0.9986, 0.0008], ["Si", 0.1678, 0.3393, 0.9993], ["Si", 0.3391, 0.6672, 0.0001], ["Si", 0.335, 0.1698, 0.0005], ["Si", 0.5043, 0.5018, 0.9996], ["Si", 0.6712, 0.8338, 0.0007], ["Si", 0.5034, 0.0061, 0.9999], ["Si", 0.6669, 0.3343, 0.0002], ["Si", 0.8366, 0.6684, 0.0023], ["Si", 0.8314, 0.1679, 0.999], ["C", 0.169, 0.6653, 0.0123], ["C", 0.3355, 0.0034, 0.0135], ["C", 0.1661, 0.168, 0.0117], ["C", 0.3373, 0.5008, 0.0132], ["C", 0.5053, 0.8372, 0.0124], ["C", 0.5001, 0.3342, 0.0135], ["C", 0.6694, 0.6684, 0.0139], ["C", 0.8353, 0.0016, 0.0127], ["C", 0.6687, 0.1693, 0.0134], ["C", 0.8364, 0.5019, 0.0126], ["C", 0.005, 0.8347, 0.0133], ["C", 0.999, 0.3322, 0.0131], ["Si", 0.1668, 0.6658, 0.052], ["Si", 0.334, 0.0009, 0.0526], ["Si", 0.1661, 0.1668, 0.0522], ["Si", 0.3339, 0.4999, 0.0524], ["Si", 0.5014, 0.8342, 0.0523], ["Si", 0.4997, 0.3332, 0.0526], ["Si", 0.6664, 0.6667, 0.053], ["Si", 0.8336, 0.0006, 0.0525], ["Si", 0.667, 0.1673, 0.0525], ["Si", 0.8342, 0.5002, 0.0524], ["Si", 0.0014, 0.8337, 0.0528], ["Si", 0.9996, 0.3332, 0.0522], ["C", 0.1667, 0.5, 0.0657], ["C", 0.3333, 0.8333, 0.0657], ["C", 0.1667, 1.0, 0.0657], ["C", 0.3333, 0.3333, 0.0657], ["C", 0.5, 0.6667, 0.0657], ["C", 0.5, 0.1667, 0.0657], ["C", 0.6667, 0.5, 0.0657], ["C", 0.8333, 0.8333, 0.0657], ["C", 0.6667, 1.0, 0.0657], ["C", 0.8333, 0.3333, 0.0657], ["C", 0.0, 0.6667, 0.0657], ["C", 0.0, 0.1667, 0.0657], ["Si", 0.1667, 0.5, 0.1053], ["Si", 0.3333, 0.8333, 0.1053], ["Si", 0.1667, 1.0, 0.1053], ["Si", 0.3333, 0.3333, 0.1053], ["Si", 0.5, 0.6667, 0.1053], ["Si", 0.5, 0.1667, 0.1053], ["Si", 0.6667, 0.5, 0.1053], ["Si", 0.8333, 0.8333, 0.1053], ["Si", 0.6667, 1.0, 0.1053], ["Si", 0.8333, 0.3333, 0.1053], ["Si", 0.0, 0.6667, 0.1053], ["Si", 0.0, 0.1667, 0.1053], ["C", 0.1667, 0.6667, 0.1185], ["C", 0.3333, 0.0, 0.1185], ["C", 0.1667, 0.1667, 0.1185], ["C", 0.3333, 0.5, 0.1185], ["C", 0.5, 0.8333, 0.1185], ["C", 0.5, 0.3333, 0.1185], ["C", 0.6667, 0.6667, 0.1185], ["C", 0.8333, 0.0, 0.1185], ["C", 0.6667, 0.1667, 0.1185], ["C", 0.8333, 0.5, 0.1185], ["C", 0.0, 0.8333, 0.1185], ["C", 0.0, 0.3333, 0.1185], ["Si", 0.1667, 0.6667, 0.1579], ["Si", 0.3333, 0.0, 0.1579], ["Si", 0.1667, 0.1667, 0.1579], ["Si", 0.3333, 0.5, 0.1579], ["Si", 0.5, 0.8333, 0.1579], ["Si", 0.5, 0.3333, 0.1579], ["Si", 0.6667, 0.6667, 0.1579], ["Si", 0.8333, 0.0, 0.1579], ["Si", 0.6667, 0.1667, 0.1579], ["Si", 0.8333, 0.5, 0.1579], ["Si", 0.0, 0.8333, 0.1579], ["Si", 0.0, 0.3333, 0.1579], ["C", 1.0, 0.5, 0.171], ["C", 0.1667, 0.8333, 0.171], ["C", 0.0, 0.0, 0.171], ["C", 0.1667, 0.3333, 0.171], ["C", 0.3333, 0.6667, 0.171], ["C", 0.3333, 0.1667, 0.171], ["C", 0.5, 0.5, 0.171], ["C", 0.6667, 0.8333, 0.171], ["C", 0.5, 1.0, 0.171], ["C", 0.6667, 0.3333, 0.171], ["C", 0.8333, 0.6667, 0.171], ["C", 0.8333, 0.1667, 0.171], ["Si", 1.0, 0.5, 0.2105], ["Si", 0.1667, 0.8333, 0.2105], ["Si", 0.0, 0.0, 0.2105], ["Si", 0.1667, 0.3333, 0.2105], ["Si", 0.3333, 0.6667, 0.2105], ["Si", 0.3333, 0.1667, 0.2105], ["Si", 0.5, 0.5, 0.2105], ["Si", 0.6667, 0.8333, 0.2105], ["Si", 0.5, 1.0, 0.2105], ["Si", 0.6667, 0.3333, 0.2105], ["Si", 0.8333, 0.6667, 0.2105], ["Si", 0.8333, 0.1667, 0.2105], ["C", 0.1667, 0.6667, 0.2237], ["C", 0.3333, 0.0, 0.2237], ["C", 0.1667, 0.1667, 0.2237], ["C", 0.3333, 0.5, 0.2237], ["C", 0.5, 0.8333, 0.2237], ["C", 0.5, 0.3333, 0.2237], ["C", 0.6667, 0.6667, 0.2237], ["C", 0.8333, 0.0, 0.2237], ["C", 0.6667, 0.1667, 0.2237], ["C", 0.8333, 0.5, 0.2237], ["C", 0.0, 0.8333, 0.2237], ["C", 0.0, 0.3333, 0.2237], ["H", 0.1667, 0.6667, 0.2461], ["H", 0.3333, 0.0, 0.2461], ["H", 0.1667, 0.1667, 0.2461], ["H", 0.3333, 0.5, 0.2461], ["H", 0.5, 0.8333, 0.2461], ["H", 0.5, 0.3333, 0.2461], ["H", 0.6667, 0.6667, 0.2461], ["H", 0.8333, 0.0, 0.2461], ["H", 0.6667, 0.1667, 0.2461], ["H", 0.8333, 0.5, 0.2461], ["H", 0.0, 0.8333, 0.2461], ["H", 0.0, 0.3333, 0.2461], ["O", 0.8486, 0.6676, 0.6059], ["O", 0.5564, 0.5444, 0.6813], ["O", 0.9743, 0.9647, 0.9649], ["O", 0.6037, 0.3678, 0.8154], ["O", 0.8171, 0.1587, 0.9654], ["O", 0.2661, 0.451, 0.7523], ["Al", 0.7473, 0.015, 0.6294], ["O", 0.3874, 0.8446, 0.9217], ["O", 0.9348, 0.7632, 0.8723], ["O", 0.6894, 0.4021, 0.8733], ["Al", 0.0679, 0.7492, 0.8496], ["O", 0.9614, 0.1257, 0.7682], ["P", 0.2208, 0.4715, 0.7231], ["O", 0.9618, 0.4258, 0.7924], ["O", 0.2039, 0.9279, 0.8377], ["Al", 0.9066, 0.3767, 0.6969], ["Al", 0.9089, 0.8085, 0.6299], ["O", 0.6709, 0.8604, 0.6077], ["Al", 0.07, 0.4003, 0.9432], ["P", 0.3982, 0.9887, 0.7203], ["P", 0.977, 0.841, 0.9006], ["O", 0.6146, 0.0038, 0.6535], ["O", 0.9898, 0.9186, 0.7475], ["O", 0.2874, 0.3853, 0.7061], ["O", 0.6656, 0.9953, 0.9141], ["O", 0.9696, 0.4887, 0.6089], ["O", 0.3118, 0.4854, 0.6501], ["O", 0.5043, 0.3385, 0.7261], ["O", 0.0823, 0.3852, 0.8347], ["P", 0.9803, 0.7046, 0.6849], ["O", 0.32, 0.0551, 0.9216], ["O", 0.9951, 0.4808, 0.9646], ["O", 0.3322, 0.1363, 0.6069], ["O", 0.1914, 0.8434, 0.9663], ["O", 0.169, 0.3567, 0.966], ["O", 0.063, 0.4227, 0.7194], ["P", 0.8389, 0.8253, 0.9542], ["Al", 0.6387, 0.2831, 0.8445], ["Al", 0.3616, 0.662, 0.9321], ["O", 0.8837, 0.1926, 0.6973], ["O", 0.3297, 0.1729, 0.9657], ["O", 0.8447, 0.343, 0.6616], ["Al", 0.7845, 0.1657, 0.9299], ["O", 0.5538, 0.1298, 0.726], ["P", 0.6129, 0.2924, 0.7337], ["O", 0.4449, 0.3813, 0.7763], ["O", 0.0693, 0.8107, 0.7069], ["O", 0.7033, 0.8292, 0.9645], ["P", 0.5099, 0.299, 0.7898], ["P", 0.1134, 0.2736, 0.8504], ["O", 0.6183, 0.2904, 0.7672], ["Al", 0.1057, 0.6523, 0.9029], ["O", 0.3889, 0.1465, 0.7976], ["P", 0.5648, 0.9019, 0.6783], ["O", 0.8384, 0.8123, 0.9218], ["O", 0.9856, 0.0226, 0.6985], ["Al", 0.6102, 0.437, 0.9454], ["Al", 0.3434, 0.9458, 0.9462], ["O", 0.4825, 0.1216, 0.8524], ["O", 0.7464, 0.7417, 0.6504], ["Al", 0.113, 0.9867, 0.7181], ["P", 0.3327, 0.9986, 0.6225], ["O", 0.0935, 0.0167, 0.7932], ["Al", 0.8124, 0.4158, 0.6316], ["P", 0.8732, 0.0557, 0.6869], ["P", 0.7017, 0.6041, 0.6674], ["O", 0.2038, 0.7677, 0.8744], ["P", 0.0512, 0.0564, 0.7654], ["O", 0.1972, 0.2223, 0.8319], ["O", 0.4978, 0.0145, 0.9663], ["O", 0.9397, 0.5035, 0.894], ["O", 0.5103, 0.7238, 0.9085], ["O", 0.4663, 0.9947, 0.6059], ["O", 0.8378, 0.6909, 0.9667], ["O", 0.4914, 0.7472, 0.6693], ["O", 0.4671, 0.3223, 0.9235], ["O", 0.1928, 0.8621, 0.6064], ["O", 0.746, 0.52, 0.9198], ["Al", 0.2291, 0.0844, 0.8178], ["O", 0.1901, 0.3588, 0.6067], ["O", 0.6717, 0.3274, 0.6071], ["O", 0.7055, 0.9336, 0.696], ["O", 0.8776, 0.0415, 0.6551], ["O", 0.6624, 0.3417, 0.9669], ["O", 0.055, 0.7791, 0.9175], ["O", 0.7616, 0.3707, 0.7211], ["O", 0.8249, 0.1612, 0.607], ["O", 0.1826, 0.5584, 0.9209], ["O", 0.2033, 0.3431, 0.8771], ["O", 0.4626, 0.4963, 0.6076], ["O", 0.3621, 0.6727, 0.9669], ["O", 0.0068, 0.5786, 0.8353], ["Al", 0.0726, 0.1873, 0.8985], ["P", 0.9586, 0.424, 0.823], ["O", 0.0103, 0.7763, 0.6559], ["O", 0.045, 0.0004, 0.897], ["O", 0.3461, 0.8911, 0.7441], ["O", 0.9959, 0.5719, 0.6859], ["O", 0.7196, 0.4939, 0.6509], ["P", 0.324, 0.4947, 0.6193], ["Al", 0.3584, 0.9446, 0.8596], ["Al", 0.4012, 0.5634, 0.6828], ["O", 0.1964, 0.1515, 0.7459], ["O", 0.9715, 0.2474, 0.9199], ["O", 0.9796, 0.9651, 0.6084], ["O", 0.4554, 0.9295, 0.6948], ["O", 0.3033, 0.045, 0.708], ["O", 0.2017, 0.2123, 0.9254], ["Al", 0.3462, 0.3396, 0.7427], ["O", 0.7314, 0.279, 0.9138], ["O", 0.3271, 0.6326, 0.6071], ["O", 0.8151, 0.6545, 0.6926], ["O", 0.9762, 0.1488, 0.8635], ["P", 0.3269, 0.1937, 0.933], ["P", 0.7756, 0.4252, 0.8998], ["P", 0.5254, 0.8735, 0.9025], ["O", 0.5272, 0.5109, 0.966], ["O", 0.8163, 0.3114, 0.8371], ["O", 0.4906, 0.8964, 0.8732], ["O", 0.3168, 0.6191, 0.7089]]}, "definitions": "The barrier for holes is the channel's valence edge less the insulator's, and that for electrons is the insulator's conduction edge less the channel's. By our own rule, the glass's valence edge passes over one filled level for every 20 anions, which in oxides usually puts it 0.2 to 0.7 eV under the highest, and with nitrogen can put it further. Its conduction edge passes over up to as many empty levels that are spread over fewer than ten atoms.", "run_times": ["r²SCAN and HSE06 on the channel's crystal (8 atoms): 8 s on 16 vCPUs (Intel Xeon).", "melt, quench and vibrations of the glass with PET-MAD, 6 runs (114 atoms): 1,860 to 2,666 s each on 4 vCPUs (AMD EPYC, Intel Xeon).", "r²SCAN relaxation of the glass in the DFT code, 6 runs (114 atoms): 264 to 468 s each on 16 vCPUs (AMD EPYC, Intel Xeon).", "levels of the glass in the DFT code, once with HSE06 and twice with dielectric-dependent PBE0, 6 runs (114 atoms): 201 to 422 s each on 16 vCPUs (AMD EPYC).", "melt and quench of the insulator on the channel with PET-MAD, 10 runs (288 atoms): 722 to 8,036 s each on 16 vCPUs (AMD EPYC, Intel Xeon).", "r²SCAN relaxation of the stack in the DFT code, 10 runs (384 atoms): 205 to 614 s each on 16 vCPUs (AMD EPYC, Intel Xeon)."]}